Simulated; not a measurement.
{"formula": "Tl2PbHgO2", "space_group": "P2_1/m", "property": "band gap", "method": {"name": "HSE06, without phonons or spin–orbit coupling, but for the values that name the coupling", "program": "dft", "known_error": "In our tests on 27 semiconductors to which it gave under 1 eV, HSE06 missed the measured gap by 0.2 eV on average."}, "notes": ["HSE06's band edges were sought on its k-mesh, at points where the ground state's bands lie at or near their edges, and where its own levels pointed to a narrower gap. So a place that symmetry doesn't fix is usually taken from those bands, and is only rough.", "The change that spin–orbit coupling makes to the gap is from HSE06 made self-consistent with it.", "Coordinates of k are in the reciprocal axes of the conventional cell."], "values": {"band_gap_eV": 0.5, "gap_type": "indirect", "valence_top_at": "near k = (0, 0.2, 0.5)", "conduction_bottom_at": "Γ", "least_direct_gap_eV": 0.68, "least_direct_gap_at": "zone-boundary point k = (0, 0, 0.5)", "band_gap_with_spin_orbit_eV": 0.46, "least_direct_gap_with_spin_orbit_eV": 0.6}, "structure": {"cell": {"a": 7.239, "b": 5.84, "c": 7.11, "beta": 108.42}, "sites": [["Tl", "2e", 0.0709, 0.25, 0.3994], ["Tl", "2e", 0.8222, 0.25, 0.895], ["Pb", "2e", 0.5615, 0.25, 0.371], ["Hg", "2e", 0.312, 0.25, 0.8724], ["O", "4f", 0.3114, 0.5025, 0.3637]], "relaxed_in": "r²SCAN+rVV10", "starting_structure": "a calculated one from the Alexandria database"}, "ground_state": {"method": "r²SCAN+rVV10", "program": "dft", "energy_above_hull_meV_per_atom": 48, "band_gap_eV": 0.3, "band_gap_with_spin_orbit_eV": 0.26, "magnetic_order": "none"}, "notes_on_the_results": {"notes": ["The coupling changes the ground state's gap by at most a third, and on average narrows its direct gaps by under a third of the least one, so the bands are taken not to be inverted by it.", "The remaining notes are on the crystal's structure and ground state.", "The crystal's strongest bonds, judged by their lengths, formed chains before its relaxation, and now form a three-dimensional network."]}, "run_times": {"this_property": ["HSE06 single point with band energies, 3 runs (12 atoms, bands at 5 k-points): from 15 s (18 k-points) to 43 s (75 k-points) on 16 vCPUs (Intel Xeon), summing to 94 s.", "HSE06+SOC single point with band energies, 2 runs (12 atoms, 36 k-points): 3.6 min (bands at 5 k-points) and 3.9 min (bands at 2 k-points) on 32 vCPUs (Intel Xeon).", "Together these used 4.4 vCPU-hours."]}}